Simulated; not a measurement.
{"formula": "Ge4Se3S", "space_group": "P-1", "property": "point defect", "of": {"defect": "Ti on Ge's site", "site": ["Ge", "2i", 0.2415, 0.6162, 0.6207]}, "method": {"name": "HSE06 supercell at one k-point, with the atoms relaxed from where r²SCAN+rVV10 left them after a search in PBEsol, and corrected for its size, with r²SCAN+rVV10's changes of energy in a larger supercell of 144 atoms", "program": "VASP 6.6.1, with our DFT code for the band gap and the permittivities, and pydefect 0.10.1 for the correction", "known_error": "Twelve levels of V to Ni in five semiconductors, none an oxide or halide, lay 0.2 eV too near the valence band on average and up to 0.75; those tests had no larger supercell and no relaxation in the hybrid. This method failed a later check on 3d metals on a host atom's site, though it would have passed without the cases in Ge. It missed 10 of 29 measured levels, and we allowed at most a fifth. With each missed one put at a band edge, it was off by 22% of the gap on average, and a guess of mid-gap by 22%. That leaves out 16 more, which it hadn't settled or hadn't been run for. Of the 14 in hosts other than Ge it missed 1, and was off by 9%, against that guess's 22%."}, "notes": ["Each charge's spin was chosen at a k-point that splits degenerate levels, and in PBEsol unless another came close there, so a higher one may be the true one. Only the nearest neighbours are listed, so longer bonds may be left out. An element's sites are numbered in the order in which the structure lists them.", "The remaining notes are on the crystal's structure and ground state.", "The gap in r²SCAN+rVV10 is typically 20 to 30% too narrow, by our tests."], "caution": "Some of these results are doubtful; see the notes after them.", "values": {"host_band_gap_eV": 1.46, "stable_charges": [1, 0, -2], "further_charges_may_be_stable": true, "transition_levels": [{"charges": "+1/0", "above_valence_band_eV": 0.62, "below_conduction_band_eV": 0.85}, {"charges": "0/-2", "above_valence_band_eV": 1.41, "below_conduction_band_eV": 0.06}], "capture_of_a_carrier": {"charge_before": 1, "captures": "electron", "zero_phonon_line_eV": 0.85, "relaxation_energy_eV": 0.2, "mean_phonon_energy_meV": 24, "huang_rhys_factor": 8.3, "classical_barrier_to_nonradiative_capture_eV": 0.5, "emission_peak_if_radiative_eV": 0.64, "emission_width_at_300_K_eV": 0.25}}, "structure": {"cell": {"a": 5.877, "b": 5.877, "c": 11.481, "alpha": 101.78, "beta": 102.24, "gamma": 100.62}, "sites": [["Ge", "2i", 0.1279, 0.2457, 0.1247], ["Ge", "2i", 0.2415, 0.6162, 0.6207], ["Ge", "2i", 0.244, 0.8698, 0.3799], ["Ge", "2i", 0.3624, 0.255, 0.8678], ["Se", "2i", 0.2074, 0.6968, 0.1511], ["Se", "2i", 0.2975, 0.8065, 0.8499], ["Se", "2i", 0.3034, 0.2988, 0.3547], ["S", "2i", 0.1889, 0.2113, 0.6501]], "relaxed_in": "r²SCAN+rVV10", "starting_structure": "an ordered model of a disordered alloy, made by putting other elements into a structure from the Materials Project or the Crystallography Open Database and relaxing it with the learned potential PET-OMat"}, "ground_state": {"method": "r²SCAN+rVV10", "program": "our DFT code", "energy_above_hull_meV_per_atom": 31, "magnetic_order": "none"}, "notes_on_the_results": {"notes": ["Charges from +2 to −2 were calculated, in a supercell of 64 atoms whose images lie 11.8 Å apart. There, at one mean-value k-point, away from Γ, VASP relaxed 61 defect structures with PBEsol, and then, with r²SCAN+rVV10, the best at each charge that the defect held. A relaxation stops, often at its first step in the second functional, once it is predicted to gain under 4 meV more in the first or 8 meV in the second, and that gain is counted. One that runs out of steps may have up to 50 meV left. The size correction (after Kumagai and Oba) uses a static permittivity of 17 to 22 by axis. Each of three sites of Ge had its own search through the charges. The numbers here are for the site Ge2, on which the defect costs least in r²SCAN+rVV10, to within 0.05 eV, at a charge of 0. Of the four sites that Ge has, only three were calculated.", "VASP then relaxed the perfect cell and five of the defect's structures in HSE06, on the same lattice but without dispersion forces. The perfect cell's atoms moved by up to 0.01 Å, which gained 0.02 eV, and the defect's structures were given the same moves beforehand. The valence-band top is the perfect cell's highest level, moved by r²SCAN's step from its k-point to the true top. The gap of 1.46 eV is HSE06's by our DFT code on r²SCAN's structure, plus the 0.01 eV by which relaxing widened it at the cell's k-point.", "With r²SCAN+rVV10, VASP also relaxed the states that are stable or nearly so in a larger supercell, of 144 atoms whose images lie 15.6 Å apart, and corrected them likewise. That changed their energies by −0.08 eV at +2, −0.07 eV at +1, −0.04 eV at 0, −0.08 eV at −1 and −0.11 eV at −2. HSE06 wasn't run in that cell, and its energies at those charges are given the same changes.", "As the Fermi level rises through the gap, the defect's charge goes from +1 to 0, then −2. (+1/0) lies 0.62 eV above the valence-band top and 0.85 eV below the conduction-band bottom. (0/−2) lies 1.41 eV above the valence-band top and 0.06 eV below the conduction-band bottom. It takes more than one electron at once, but there the charge −1 lies 0.06 eV higher, so near that a negative U isn't shown.", "Counting from the valence-band top, the study from r²SCAN+rVV10's energies, in HSE06's gap of 1.45 eV on r²SCAN's structure, has (+1/0) at 0.63 eV; (0/−1) at 1.20 eV.", "At a charge of +1, with one unpaired electron and 87% of the atoms' spin on one Ti, it has 1 S at 2.43 Å and 3 Se at 2.64 to 2.79 Å, where Ge had 1 S at 2.44 Å and 2 Se at 2.56 Å, and lies 0.4 Å off the site. At a charge of 0, with two unpaired electrons and 90% of the atoms' spin on one Ti, it has 1 S at 2.54 Å, 3 Se at 2.65 to 2.79 Å and 2 Ge at 3.02 to 3.08 Å, where Ge had 1 S at 2.44 Å and 2 Se at 2.56 Å, and lies 0.5 Å off the site. At a charge of −2, with two unpaired electrons and 87% of the atoms' spin on one Ti, it has 1 S at 2.51 Å, 3 Se at 2.61 to 2.78 Å and 2 Ge at 2.69 Å, where Ge had 1 S at 2.44 Å and 2 Se at 2.56 Å, and lies 0.7 Å off the site.", "The defect's own relaxation in HSE06 gained 0.03 eV at +2, 0.06 eV at +1, 0.04 eV at 0, 0.04 eV at −1 and 0.04 eV at −2.", "At a charge of +1 the defect can capture an electron from the conduction-band bottom, which frees 0.85 eV. The atoms then move, by 3.6 amu^½ Å in mass-weighted distance, and give 0.20 eV to phonons, so the emission peaks at 0.64 eV. Of that relaxation, 0.05 eV is the correction for the cell's size, mostly for the ions' polarisation beyond it. The motion and its forces are only those within the cell. By the forces that set off that motion, the phonons' mean energy is 24 meV, and so the Huang–Rhys factor is 8.3. That makes the band 0.17 eV wide at half its height in the cold, and 0.25 eV at 300 K. The two states' parabolas cross 0.50 eV up, which is the classical barrier to capture without light. Any error in HSE06's gap passes into these energies. Stiff modes rule the phonons' mean energy, so the Huang–Rhys factor is a lower bound. This isn't the light of a transition within Ti's own d or f shells, which wasn't calculated. In our one test, HSE06 put the emission of C in GaN 0.6 eV too low.", "Where Ti has a partly filled d or f shell, its levels are less sure, since its starting structures and spins come from semilocal functionals, and a hybrid too can misplace such a shell. That near the conduction-band bottom, and at so high a charge, (0/−2) may not lie in the gap at all, given the error of the correction for the cell's size.", "The levels on the other sites are only for information, and are from r²SCAN+rVV10's energies in the first supercell, counted from HSE06's valence-band top. On Ge3 it costs 0.11 eV more in mid-gap, and has (+2/+1) at 0.08 eV; (+1/0) at 0.57 eV; (0/−2) at 1.20 eV. On Ge1 it costs 0.25 eV more in mid-gap, and has (+2/+1) at 0.15 eV; (+1/0) at 0.60 eV.", "The functionals r²SCAN+rVV10, HSE06 and DD-RSH-CAM agree that this defect can turn positive (a donor level), but not on whether it can also turn negative (an acceptor level): in r²SCAN+rVV10 it is stable at a charge of +1, 0 and −1; in HSE06 at +1, 0 and −2; in DD-RSH-CAM at +1 and 0. A level counts here however deep it is, and needn't dope the crystal. Further charges may be stable in HSE06. The one level that can be compared is (+1/0): r²SCAN+rVV10, HSE06 and DD-RSH-CAM put it 43%, 42% and 36% of the way up their gaps, and differ by 7% of the gap. These results aren't independent: each hybrid starts from r²SCAN+rVV10's structures and spins and tries no other charge, and r²SCAN+rVV10 takes HSE06's band edges."]}, "run_times": {"this_property": ["Our DFT code, r²SCAN single point (16 atoms, 32 k-points): 13 s on 4 vCPUs (AMD EPYC).", "Our DFT code, r²SCAN single point (16 atoms, 140 k-points): 18 s on 16 vCPUs (AMD EPYC).", "Our DFT code, r²SCAN single point with band energies, 3 runs (16 atoms): from 8 s (60 k-points, bands at 4 k-points) to 20 s (32 k-points, bands at 133 k-points) on 16 vCPUs (AMD EPYC), summing to 41 s.", "Our DFT code, r²SCAN single point with band energies (16 atoms, 32 k-points, bands at 15 k-points): 17 s on 4 vCPUs (AMD EPYC).", "Our DFT code, HSE06 single point with band energies (16 atoms, 60 k-points, bands at 9 k-points): 6.8 min on 32 vCPUs (AMD EPYC).", "Our DFT code, r²SCAN DFPT Γ-point phonons, permittivity and Born charges with their ground state (16 atoms, 84 k-points, 216-point k-mesh for the density and further k-points of its own for the field's response): 7.6 min on 16 vCPUs (AMD EPYC).", "pydefect, finite-size charge corrections, 60 runs: 2 to 4 s each on 4 vCPUs (AMD EPYC), summing to 2.5 min.", "Its runs, timed or not, include those on the perfect crystal, and the semilocal search for the defect's structures."]}}